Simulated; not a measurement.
{"formula": "Cu3NbTe4", "space_group": "P-43m", "property": "point defect", "of": {"defect": "V on Nb's site"}, "method": {"name": "HSE06 supercell at one k-point, with the atoms held where r²SCAN+rVV10 left them after a search in PBEsol, and corrected for its size", "program": "VASP 6.6.1, with our DFT code for the band gap and the permittivities, and pydefect 0.10.1 for the correction", "known_error": "Twelve levels of V to Ni in five semiconductors, none an oxide or halide, lay 0.2 eV too near the valence band on average and up to 0.75."}, "notes": ["Charges from +2 to −2 were calculated, in a supercell of 48 atoms whose images lie 10.2 Å apart. There, at one mean-value k-point, away from Γ, VASP relaxed 22 defect structures with PBEsol, and then, with r²SCAN+rVV10, the best at each charge that the defect held. A relaxation stops, often at its first step in the second functional, once it is predicted to gain under 4 meV more in the first or 8 meV in the second, and that gain is counted. One that runs out of steps may have up to 50 meV left. The size correction (after Kumagai and Oba) uses a static permittivity of 9.8.", "An electron that might trap itself beside it wasn't sought. Only the nearest neighbours are listed, so longer bonds may be left out.", "The remaining notes are on the crystal's structure and ground state.", "r²SCAN+rVV10 puts Cu's and Ag's filled d levels too high, so such a compound's gap is typically 0.6 to 1.1 eV too narrow, and can close."], "caution": "Some of these results are doubtful; see the notes after them.", "structure": {"cell": {"a": 5.906}, "sites": [["Cu", "3c", 0, 0.5, 0.5], ["Nb", "1b", 0.5, 0.5, 0.5], ["Te", "4e", 0.2408, 0.2408, 0.2408]], "relaxed_in": "r²SCAN+rVV10", "starting_structure": "a calculated one from the Materials Project"}, "values": {"host_band_gap_eV": 1.52, "stable_charges": [0, -1, -2], "transition_levels": [{"charges": "0/-1", "above_valence_band_eV": 0.88, "below_conduction_band_eV": 0.64}, {"charges": "-1/-2", "above_valence_band_eV": 1.47, "below_conduction_band_eV": 0.06}]}, "ground_state": {"method": "r²SCAN+rVV10", "program": "our DFT code", "energy_above_hull_meV_per_atom": 0, "magnetic_order": "none"}, "notes_on_the_results": {"notes": ["VASP then ran HSE06 on three of the defect's structures and on the perfect cell, with the atoms held. Those are the states that were stable in r²SCAN or might become so, with any other spin that lay lowest in PBEsol but that neither of the two could hold, and the hybrid hasn't tested any other charge. The valence-band top is the perfect cell's highest level, moved by r²SCAN's step from its k-point to the true top, and the gap of 1.5 eV is HSE06's by our DFT code. These values leave out spin–orbit coupling, which narrows the ground state's gap by 0.08 eV.", "As the Fermi level rises through the gap, the defect's charge goes from 0 to −1, then −2. (0/−1) lies 0.88 eV above the valence-band top and 0.64 eV below the conduction-band bottom. (−1/−2) lies 1.47 eV above the valence-band top and 0.06 eV below the conduction-band bottom. No positive state was found to be stable in the gap.", "Counting from the valence-band top, the study from r²SCAN+rVV10's energies, in the same gap, has (0/−1) at 1.32 eV.", "At a charge of 0, it has 4 Te at 2.57 Å and 6 Cu at 2.93 to 2.96 Å, where Nb had 4 Te at 2.65 Å and 6 Cu at 2.95 Å. At a charge of −1, with one unpaired electron and 76% of the atoms' spin on one V, it has 4 Te at 2.61 Å and 6 Cu at 2.94 to 2.98 Å, where Nb had 4 Te at 2.65 Å and 6 Cu at 2.95 Å. At a charge of −2, with two unpaired electrons and 90% of the atoms' spin on one V, it has 4 Te at 2.66 Å and 6 Cu at 2.94 to 2.97 Å, where Nb had 4 Te at 2.65 Å and 6 Cu at 2.95 Å.", "Where V has a partly filled d or f shell, its levels are less sure, since its structures and spins come from semilocal functionals, and a hybrid too can misplace such a shell. That near the conduction-band bottom, and at so high a charge, (−1/−2) may not lie in the gap at all, given the error of the correction for the cell's size."]}, "run_times": {"this_property": ["Our DFT code, r²SCAN single point, 2 runs (8 atoms): 13 s (256 k-points) and 15 s (54 k-points) on 4 vCPUs.", "Our DFT code, r²SCAN single point with band energies, 3 runs (8 atoms): from 7 s (54 k-points, bands at 19 k-points) to 11 s (5×5×5 k-mesh, bands at 4 k-points) on 4 vCPUs (Intel Xeon), summing to 26 s.", "Our DFT code, HSE06 single point with band energies (8 atoms, 5×5×5 k-mesh, bands at 5 k-points): 77 s on 16 vCPUs (AMD EPYC).", "Our DFT code, r²SCAN DFPT Γ-point phonons, permittivity and Born charges with their ground state (8 atoms, 5×5×5 k-mesh, further k-points of its own for the field's response): 90 s on 16 vCPUs (AMD EPYC).", "pydefect, finite-size charge corrections, 22 runs: 2 to 4 s each on 4 vCPUs, summing to 54 s.", "Its runs, timed or not, include those on the perfect crystal, and the semilocal search for the defect's structures."]}}